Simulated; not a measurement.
{"material": "amorphous Al₀.₆Nd₀.₄O₁.₀₉N₀.₂₇ on GaN", "family": "amorphous insulators on GaN and silicon carbide", "design": {"channel": "GaN", "host": "Al", "guest": "Nd", "share": 0.4, "nitrogen": 0.2}, "what": "one periodic stack of amorphous Al₀.₆Nd₀.₄O₁.₀₉N₀.₂₇ and GaN(0001), with two interfaces", "formula": "Al30Ga120Nd20H18N136O60", "method": "Quenched from the melt with the learned potential PET-MAD, and partly relaxed in r²SCAN (our DFT code) with the channel's inner planes held. The barriers use this stack's line-up, HSE06 edges for the channel, and dielectric-dependent PBE0 edges for the vibrating glass. The channel is two mirrored halves, whose backs are capped with hydrogen and face each other across a gap.", "check_against_measurements": {"summary": "Barriers for holes were compared with 18 photoemission values from three groups, mostly of simple oxides on GaN. A change of insulator within one group's values was 0.63 eV off, against 1.03 eV for predicting no change, but among the metal oxides alone it was hardly better than predicting no change. Barriers for electrons failed the same check (1.6 eV off, no better than no change), and oxynitrides, the interface's own dipole and the other properties are unchecked.", "properties": {"barrier for holes": {"bar": "missed, with an error in a change of 0.63 eV, where 0.5 was allowed and predicting no change gives 1.03", "least_change_taken_as_resolved": "0.65 eV"}}, "failed": {"barrier for electrons": "an error in a change of 1.63 eV, against a bar of 0.50 and 1.60 for predicting no change"}}, "known_limit": "Against 12 measured cases on GaN and SiC, ten of this method's conduction edges were within about 0.8 eV, as often high as low. MgO's was about 3 eV too low, and that of an oxide of Al and Ti 1.5 eV too high. So a change in the barrier for electrons between insulators was no better than predicting none. Where our DFT code holds a lanthanide's 4f shell in the core, it uses pslibrary's PAW files with an added f projector. That projector was set by agreement with VASP, so a repeat in VASP isn't wholly independent.", "caveats": ["The learned potential treated Nd as La. DFT has Nd with its 4f shell in the core, so the edges leave out any 4f levels.", "By our own rule, a cell is partly crystallised if its cations' strongest Bragg peak is over half a perfect crystal's. Glassy ones have 0.15 to 0.4 of it, and some lie between.", "The hybrid's gaps of these glasses can miss those of real films by about 2 eV either way. Silica's is 9.9 eV against a measured 8.9 (Afanas'ev and Stesmans, 2000), and MgO's barriers on GaN are 2.3 eV for holes and 0.1 for electrons, against a measured 1.2 and 2.8 (Supardan and colleagues, 2019)."], "against_photoemission": "This very pair wasn't compared. In the check's Al₂O₃ on GaN, the insulator's conduction edge over the channel's valence edge is 0.13 eV above the median of 3 series of measurements (whose values span 0.8 eV), and the barrier for holes is within 0.1 eV of the median of 2 series of measurements (whose values span 0.8 eV). In the check's Al₀.₆₄Ti₀.₃₆O₁.₆₈ on GaN, the insulator's conduction edge over the channel's valence edge is 1.55 eV above one group's measured value, and the barrier for holes is 0.66 eV above one group's measured value. Nitrogen moves the valence edge, and this design may miss by another amount.", "quench_ps": 13.8, "partly_crystallised": false, "strongest_bragg_peak_of_the_cations": 0.172, "barriers_ev": {"electrons": 1.253, "holes": 0.351}, "r2scan_gap_at_one_k_point_ev": 1.651, "largest_force_left_ev_angstrom": 0.075, "structure_from_learned_potential": {"lattice_angstrom": [[9.567, 5.524, 0.0], [-9.567, 5.524, 0.0], [0.0, 0.0, 47.75]], "sites_fractional": [["Ga", 0.0004, 0.5001, 0.585], ["Ga", 0.1738, 0.8349, 0.5908], ["Ga", 0.0044, 0.005, 0.5918], ["Ga", 0.1666, 0.3293, 0.5829], ["Ga", 0.3309, 0.6617, 0.585], ["Ga", 0.3336, 0.1635, 0.5882], ["Ga", 0.4952, 0.4964, 0.5872], ["Ga", 0.6621, 0.8257, 0.5902], ["Ga", 0.5063, 0.9976, 0.5902], ["Ga", 0.6677, 0.3417, 0.5907], ["Ga", 0.8355, 0.6688, 0.588], ["Ga", 0.8346, 0.171, 0.5804], ["N", 0.1669, 0.6698, 0.5733], ["N", 0.3387, 0.9976, 0.5751], ["N", 0.1644, 0.1605, 0.5734], ["N", 0.3327, 0.4968, 0.5722], ["N", 0.5015, 0.83, 0.5744], ["N", 0.5004, 0.3315, 0.5743], ["N", 0.6689, 0.6662, 0.5746], ["N", 0.8338, 0.9997, 0.5768], ["N", 0.6676, 0.1735, 0.575], ["N", 0.8319, 0.5026, 0.574], ["N", 0.0035, 0.8375, 0.5775], ["N", 0.0015, 0.3328, 0.571], ["Ga", 0.1671, 0.6684, 0.5329], ["Ga", 0.3338, 0.9991, 0.5343], ["Ga", 0.1665, 0.1645, 0.533], ["Ga", 0.3343, 0.5003, 0.532], ["Ga", 0.5007, 0.8336, 0.5336], ["Ga", 0.5, 0.3328, 0.5337], ["Ga", 0.667, 0.6665, 0.5337], ["Ga", 0.8338, 0.9977, 0.5336], ["Ga", 0.6641, 0.1678, 0.5332], ["Ga", 0.8319, 0.4999, 0.5333], ["Ga", 0.0013, 0.8342, 0.5346], ["Ga", 0.0012, 0.3345, 0.5309], ["N", 0.0, 0.5, 0.5198], ["N", 0.1667, 0.8333, 0.5198], ["N", 0.0, 0.0, 0.5198], ["N", 0.1667, 0.3333, 0.5198], ["N", 0.3333, 0.6667, 0.5198], ["N", 0.3333, 0.1667, 0.5198], ["N", 0.5, 0.5, 0.5198], ["N", 0.6667, 0.8333, 0.5198], ["N", 0.5, 0.0, 0.5198], ["N", 0.6667, 0.3333, 0.5198], ["N", 0.8333, 0.6667, 0.5198], ["N", 0.8333, 0.1667, 0.5198], ["Ga", 0.0, 0.5, 0.4788], ["Ga", 0.1667, 0.8333, 0.4788], ["Ga", 0.0, 0.0, 0.4788], ["Ga", 0.1667, 0.3333, 0.4788], ["Ga", 0.3333, 0.6667, 0.4788], ["Ga", 0.3333, 0.1667, 0.4788], ["Ga", 0.5, 0.5, 0.4788], ["Ga", 0.6667, 0.8333, 0.4788], ["Ga", 0.5, 0.0, 0.4788], ["Ga", 0.6667, 0.3333, 0.4788], ["Ga", 0.8333, 0.6667, 0.4788], ["Ga", 0.8333, 0.1667, 0.4788], ["N", 0.1667, 0.6667, 0.4654], ["N", 0.3333, 1.0, 0.4654], ["N", 0.1667, 0.1667, 0.4654], ["N", 0.3333, 0.5, 0.4654], ["N", 0.5, 0.8333, 0.4654], ["N", 0.5, 0.3333, 0.4654], ["N", 0.6667, 0.6667, 0.4654], ["N", 0.8333, 1.0, 0.4654], ["N", 0.6667, 0.1667, 0.4654], ["N", 0.8333, 0.5, 0.4654], ["N", 0.0, 0.8333, 0.4654], ["N", 1.0, 0.3333, 0.4654], ["Ga", 0.1667, 0.6667, 0.4244], ["Ga", 0.3333, 1.0, 0.4244], ["Ga", 0.1667, 0.1667, 0.4244], ["Ga", 0.3333, 0.5, 0.4244], ["Ga", 0.5, 0.8333, 0.4244], ["Ga", 0.5, 0.3333, 0.4244], ["Ga", 0.6667, 0.6667, 0.4244], ["Ga", 0.8333, 1.0, 0.4244], ["Ga", 0.6667, 0.1667, 0.4244], ["Ga", 0.8333, 0.5, 0.4244], ["Ga", 0.0, 0.8333, 0.4244], ["Ga", 1.0, 0.3333, 0.4244], ["N", 0.0, 0.5, 0.411], ["N", 0.1667, 0.8333, 0.411], ["N", 0.0, 0.0, 0.411], ["N", 0.1667, 0.3333, 0.411], ["N", 0.3333, 0.6667, 0.411], ["N", 0.3333, 0.1667, 0.411], ["N", 0.5, 0.5, 0.411], ["N", 0.6667, 0.8333, 0.411], ["N", 0.5, 0.0, 0.411], ["N", 0.6667, 0.3333, 0.411], ["N", 0.8333, 0.6667, 0.411], ["N", 0.8333, 0.1667, 0.411], ["Ga", 0.0, 0.5, 0.37], ["Ga", 0.1667, 0.8333, 0.37], ["Ga", 0.0, 0.0, 0.37], ["Ga", 0.1667, 0.3333, 0.37], ["Ga", 0.3333, 0.6667, 0.37], ["Ga", 0.3333, 0.1667, 0.37], ["Ga", 0.5, 0.5, 0.37], ["Ga", 0.6667, 0.8333, 0.37], ["Ga", 0.5, 0.0, 0.37], ["Ga", 0.6667, 0.3333, 0.37], ["Ga", 0.8333, 0.6667, 0.37], ["Ga", 0.8333, 0.1667, 0.37], ["N", 0.1667, 0.6667, 0.3566], ["N", 0.3333, 1.0, 0.3566], ["N", 0.1667, 0.1667, 0.3566], ["N", 0.3333, 0.5, 0.3566], ["N", 0.5, 0.8333, 0.3566], ["N", 0.5, 0.3333, 0.3566], ["N", 0.6667, 0.6667, 0.3566], ["N", 0.8333, 1.0, 0.3566], ["N", 0.6667, 0.1667, 0.3566], ["N", 0.8333, 0.5, 0.3566], ["N", 0.0, 0.8333, 0.3566], ["N", 1.0, 0.3333, 0.3566], ["H", 0.3333, 1.0, 0.3353], ["H", 0.1667, 0.1667, 0.3353], ["H", 0.3333, 0.5, 0.3353], ["H", 0.5, 0.8333, 0.3353], ["H", 0.6667, 0.6667, 0.3353], ["H", 0.6667, 0.1667, 0.3353], ["H", 0.8333, 0.5, 0.3353], ["H", 0.0, 0.8333, 0.3353], ["H", 1.0, 0.3333, 0.3353], ["Ga", 0.0114, 0.5044, 0.001], ["Ga", 0.1691, 0.8398, 0.9959], ["Ga", 0.9965, 0.0012, 0.0014], ["Ga", 0.1704, 0.3344, 0.0012], ["Ga", 0.3322, 0.67, 0.9975], ["Ga", 0.3476, 0.1771, 0.9958], ["Ga", 0.5059, 0.5103, 0.0027], ["Ga", 0.6627, 0.8406, 0.9984], ["Ga", 0.5018, 0.0015, 0.0071], ["Ga", 0.673, 0.3386, 0.0], ["Ga", 0.8387, 0.6726, 0.0025], ["Ga", 0.8384, 0.1712, 0.0002], ["N", 0.1733, 0.6785, 0.0129], ["N", 0.3365, 0.0071, 0.0117], ["N", 0.1731, 0.1654, 0.0123], ["N", 0.3344, 0.5067, 0.0138], ["N", 0.4966, 0.8326, 0.0141], ["N", 0.5067, 0.3399, 0.0134], ["N", 0.6729, 0.6788, 0.0135], ["N", 0.8308, 0.003, 0.014], ["N", 0.6701, 0.1693, 0.0135], ["N", 0.8384, 0.5038, 0.0145], ["N", 0.0063, 0.8393, 0.0132], ["N", 0.0033, 0.3328, 0.0142], ["Ga", 0.1683, 0.6692, 0.0537], ["Ga", 0.331, 0.0008, 0.0541], ["Ga", 0.1682, 0.1665, 0.0537], ["Ga", 0.3329, 0.5013, 0.0545], ["Ga", 0.4993, 0.8308, 0.0551], ["Ga", 0.5003, 0.3333, 0.0542], ["Ga", 0.6679, 0.6688, 0.0546], ["Ga", 0.8326, 0.0, 0.0545], ["Ga", 0.669, 0.1687, 0.0552], ["Ga", 0.8342, 0.5003, 0.0548], ["Ga", 0.0018, 0.8342, 0.0543], ["Ga", 0.0006, 0.3333, 0.0548], ["N", 0.0, 0.5, 0.0678], ["N", 0.1667, 0.8333, 0.0678], ["N", 0.0, 0.0, 0.0678], ["N", 0.1667, 0.3333, 0.0678], ["N", 0.3333, 0.6667, 0.0678], ["N", 0.3333, 0.1667, 0.0678], ["N", 0.5, 0.5, 0.0678], ["N", 0.6667, 0.8333, 0.0678], ["N", 0.5, 0.0, 0.0678], ["N", 0.6667, 0.3333, 0.0678], ["N", 0.8333, 0.6667, 0.0678], ["N", 0.8333, 0.1667, 0.0678], ["Ga", 0.0, 0.5, 0.1088], ["Ga", 0.1667, 0.8333, 0.1088], ["Ga", 0.0, 0.0, 0.1088], ["Ga", 0.1667, 0.3333, 0.1088], ["Ga", 0.3333, 0.6667, 0.1088], ["Ga", 0.3333, 0.1667, 0.1088], ["Ga", 0.5, 0.5, 0.1088], ["Ga", 0.6667, 0.8333, 0.1088], ["Ga", 0.5, 0.0, 0.1088], ["Ga", 0.6667, 0.3333, 0.1088], ["Ga", 0.8333, 0.6667, 0.1088], ["Ga", 0.8333, 0.1667, 0.1088], ["N", 0.1667, 0.6667, 0.1222], ["N", 0.3333, 1.0, 0.1222], ["N", 0.1667, 0.1667, 0.1222], ["N", 0.3333, 0.5, 0.1222], ["N", 0.5, 0.8333, 0.1222], ["N", 0.5, 0.3333, 0.1222], ["N", 0.6667, 0.6667, 0.1222], ["N", 0.8333, 1.0, 0.1222], ["N", 0.6667, 0.1667, 0.1222], ["N", 0.8333, 0.5, 0.1222], ["N", 0.0, 0.8333, 0.1222], ["N", 1.0, 0.3333, 0.1222], ["Ga", 0.1667, 0.6667, 0.1632], ["Ga", 0.3333, 1.0, 0.1632], ["Ga", 0.1667, 0.1667, 0.1632], ["Ga", 0.3333, 0.5, 0.1632], ["Ga", 0.5, 0.8333, 0.1632], ["Ga", 0.5, 0.3333, 0.1632], ["Ga", 0.6667, 0.6667, 0.1632], ["Ga", 0.8333, 1.0, 0.1632], ["Ga", 0.6667, 0.1667, 0.1632], ["Ga", 0.8333, 0.5, 0.1632], ["Ga", 0.0, 0.8333, 0.1632], ["Ga", 1.0, 0.3333, 0.1632], ["N", 0.0, 0.5, 0.1766], ["N", 0.1667, 0.8333, 0.1766], ["N", 0.0, 0.0, 0.1766], ["N", 0.1667, 0.3333, 0.1766], ["N", 0.3333, 0.6667, 0.1766], ["N", 0.3333, 0.1667, 0.1766], ["N", 0.5, 0.5, 0.1766], ["N", 0.6667, 0.8333, 0.1766], ["N", 0.5, 0.0, 0.1766], ["N", 0.6667, 0.3333, 0.1766], ["N", 0.8333, 0.6667, 0.1766], ["N", 0.8333, 0.1667, 0.1766], ["Ga", 0.0, 0.5, 0.2176], ["Ga", 0.1667, 0.8333, 0.2176], ["Ga", 0.0, 0.0, 0.2176], ["Ga", 0.1667, 0.3333, 0.2176], ["Ga", 0.3333, 0.6667, 0.2176], ["Ga", 0.3333, 0.1667, 0.2176], ["Ga", 0.5, 0.5, 0.2176], ["Ga", 0.6667, 0.8333, 0.2176], ["Ga", 0.5, 0.0, 0.2176], ["Ga", 0.6667, 0.3333, 0.2176], ["Ga", 0.8333, 0.6667, 0.2176], ["Ga", 0.8333, 0.1667, 0.2176], ["N", 0.1667, 0.6667, 0.231], ["N", 0.3333, 1.0, 0.231], ["N", 0.1667, 0.1667, 0.231], ["N", 0.3333, 0.5, 0.231], ["N", 0.5, 0.8333, 0.231], ["N", 0.5, 0.3333, 0.231], ["N", 0.6667, 0.6667, 0.231], ["N", 0.8333, 1.0, 0.231], ["N", 0.6667, 0.1667, 0.231], ["N", 0.8333, 0.5, 0.231], ["N", 0.0, 0.8333, 0.231], ["N", 1.0, 0.3333, 0.231], ["H", 0.3333, 1.0, 0.2523], ["H", 0.1667, 0.1667, 0.2523], ["H", 0.3333, 0.5, 0.2523], ["H", 0.5, 0.8333, 0.2523], ["H", 0.6667, 0.6667, 0.2523], ["H", 0.6667, 0.1667, 0.2523], ["H", 0.8333, 0.5, 0.2523], ["H", 0.0, 0.8333, 0.2523], ["H", 1.0, 0.3333, 0.2523], ["O", 0.8345, 0.6534, 0.7157], ["O", 0.8041, 0.0123, 0.7362], ["O", 0.3395, 0.4524, 0.7112], ["O", 0.4834, 0.4393, 0.8674], ["N", 0.6315, 0.1882, 0.9121], ["Al", 0.6453, 0.533, 0.6409], ["O", 0.5933, 0.6803, 0.7288], ["O", 0.0729, 0.9659, 0.7155], ["O", 0.1807, 0.8864, 0.9582], ["O", 0.1198, 0.6817, 0.9082], ["O", 0.8349, 0.6496, 0.6313], ["Al", 0.7271, 0.607, 0.8094], ["N", 0.3151, 0.16, 0.6267], ["O", 0.0455, 0.5307, 0.8479], ["Al", 0.8659, 0.493, 0.6397], ["O", 0.2784, 0.7614, 0.8503], ["Nd", 0.3734, 0.8017, 0.6541], ["Al", 0.2709, 0.3969, 0.7967], ["Al", 0.4802, 0.8046, 0.9374], ["O", 0.4015, 0.0075, 0.809], ["Al", 0.6468, 0.0244, 0.7235], ["O", 0.8761, 0.445, 0.7671], ["O", 0.6077, 0.5473, 0.6783], ["O", 0.3356, 0.6905, 0.9586], ["N", 0.5605, 0.9492, 0.6899], ["O", 0.8364, 0.2397, 0.8567], ["O", 0.2312, 0.4786, 0.877], ["O", 0.9794, 0.0147, 0.7911], ["Al", 0.3972, 0.892, 0.7799], ["Nd", 0.5912, 0.2322, 0.7701], ["O", 0.717, 0.2114, 0.729], ["O", 0.1779, 0.8295, 0.6302], ["Nd", 0.959, 0.6701, 0.7573], ["Al", 0.648, 0.4919, 0.8834], ["O", 0.2077, 0.1984, 0.8734], ["Nd", 0.4645, 0.267, 0.8363], ["Al", 0.8653, 0.5149, 0.9569], ["O", 0.6278, 0.6795, 0.8239], ["O", 0.0178, 0.1983, 0.7055], ["Al", 0.7779, 0.2996, 0.8852], ["O", 0.1475, 0.3196, 0.622], ["O", 0.0198, 0.0323, 0.6327], ["O", 0.6739, 0.8185, 0.6284], ["Al", 0.8122, 0.9983, 0.9463], ["Nd", 0.1441, 0.0945, 0.9344], ["N", 0.6426, 0.8622, 0.9595], ["O", 0.4773, 0.2698, 0.6926], ["O", 0.6014, 0.4399, 0.9181], ["Nd", 0.6883, 0.6843, 0.9344], ["Nd", 0.1512, 0.4981, 0.9266], ["Al", 0.2226, 0.5806, 0.8501], ["Al", 0.1648, 0.3651, 0.6957], ["Al", 0.5565, 0.2816, 0.9359], ["Al", 0.0835, 0.5698, 0.6911], ["O", 0.1613, 0.9401, 0.9028], ["Al", 0.3152, 0.3826, 0.8818], ["O", 0.9025, 0.3611, 0.9123], ["O", 0.363, 0.1225, 0.7581], ["O", 0.3989, 0.098, 0.8739], ["Al", 0.7157, 0.0928, 0.8375], ["O", 0.6464, 0.42, 0.8077], ["N", 0.5666, 0.9835, 0.8602], ["Al", 0.7144, 0.7021, 0.7027], ["O", 0.0874, 0.3365, 0.7926], ["O", 0.1229, 0.9539, 0.8439], ["O", 0.7661, 0.6724, 0.885], ["Al", 0.5794, 0.5599, 0.7559], ["N", 0.7061, 0.3436, 0.9607], ["O", 0.7398, 0.6755, 0.7748], ["O", 0.1942, 0.3311, 0.9634], ["Al", 0.4279, 0.8924, 0.8338], ["Al", 0.501, 0.0352, 0.8916], ["Al", 0.1862, 0.199, 0.6389], ["O", 0.7248, 0.1676, 0.8038], ["O", 0.8337, 0.1594, 0.9596], ["Al", 0.9415, 0.0144, 0.7131], ["O", 0.9017, 0.6551, 0.8169], ["Nd", 0.7412, 0.9979, 0.6543], ["N", 0.4817, 0.8195, 0.8031], ["O", 0.2476, 0.2915, 0.6713], ["N", 0.0138, 0.5013, 0.9626], ["Nd", 0.0265, 0.8322, 0.6618], ["O", 0.7288, 0.4086, 0.8666], ["N", 0.9911, 0.4674, 0.6227], ["O", 0.9548, 0.9912, 0.9631], ["O", 0.9198, 0.5296, 0.6753], ["O", 0.3017, 0.3657, 0.9174], ["N", 0.6768, 0.3793, 0.6326], ["Nd", 0.4885, 0.1609, 0.6497], ["Nd", 0.7159, 0.4059, 0.7062], ["Nd", 0.9582, 0.2952, 0.7497], ["O", 0.2997, 0.6219, 0.6227], ["Nd", 0.7492, 0.9095, 0.7847], ["O", 0.5219, 0.9658, 0.7518], ["Al", 0.3653, 0.3782, 0.9506], ["O", 0.8232, 0.8747, 0.6883], ["N", 0.2216, 0.8149, 0.7619], ["Al", 0.219, 0.8413, 0.9252], ["Nd", 0.8725, 0.4159, 0.8181], ["O", 0.8321, 0.9614, 0.9115], ["N", 0.5407, 0.998, 0.6288], ["Nd", 0.6827, 0.8327, 0.872], ["O", 0.3077, 0.5317, 0.8243], ["Al", 0.2223, 0.046, 0.8727], ["Al", 0.1464, 0.4705, 0.6338], ["Nd", 0.0276, 0.7181, 0.8651], ["Nd", 0.2935, 0.9757, 0.7225], ["N", 0.1084, 0.4888, 0.7227], ["Al", 0.7815, 0.2562, 0.9388], ["O", 0.4991, 0.5104, 0.6248], ["O", 0.1794, 0.7574, 0.6887], ["Nd", 0.0448, 0.1639, 0.8319], ["O", 0.5033, 0.5283, 0.9644], ["N", 0.421, 0.5363, 0.7752], ["O", 0.5246, 0.7298, 0.9092], ["O", 0.16, 0.4876, 0.6703], ["N", 0.2747, 0.2439, 0.8111], ["O", 0.8, 0.9927, 0.833], ["Al", 0.4674, 0.6501, 0.8077], ["O", 0.4056, 0.9039, 0.9192], ["Al", 0.4188, 0.3897, 0.6877], ["Nd", 0.3531, 0.6392, 0.737], ["Nd", 0.1865, 0.0071, 0.7927], ["O", 0.6028, 0.4226, 0.7446], ["O", 0.8452, 0.6574, 0.9633], ["N", 0.383, 0.2187, 0.9555]]}, "structure_after_r2scan": {"lattice_angstrom": [[9.567, 5.524, 0.0], [-9.567, 5.524, 0.0], [0.0, 0.0, 47.75]], "sites_fractional": [["Ga", 0.9997, 0.499, 0.5862], ["Ga", 0.1712, 0.8344, 0.5913], ["Ga", 0.0034, 0.0038, 0.5919], ["Ga", 0.1671, 0.329, 0.5835], ["Ga", 0.331, 0.6613, 0.5862], ["Ga", 0.3341, 0.1634, 0.5888], ["Ga", 0.4962, 0.4969, 0.5875], ["Ga", 0.6644, 0.8266, 0.5902], ["Ga", 0.5033, 0.9942, 0.5909], ["Ga", 0.6659, 0.34, 0.591], ["Ga", 0.8339, 0.6668, 0.5887], ["Ga", 0.8349, 0.1708, 0.5808], ["N", 0.1665, 0.6691, 0.574], ["N", 0.3368, 0.9964, 0.5753], ["N", 0.1647, 0.1603, 0.5737], ["N", 0.3328, 0.4972, 0.5726], ["N", 0.5012, 0.8286, 0.5747], ["N", 0.5004, 0.3316, 0.5743], ["N", 0.6693, 0.6655, 0.5746], ["N", 0.835, 0.0002, 0.5762], ["N", 0.6663, 0.171, 0.5756], ["N", 0.8317, 0.5016, 0.5745], ["N", 0.0013, 0.8356, 0.5776], ["N", 0.0023, 0.3332, 0.5714], ["Ga", 0.1671, 0.6684, 0.5335], ["Ga", 0.3336, 0.999, 0.5345], ["Ga", 0.1666, 0.1646, 0.5333], ["Ga", 0.3343, 0.5005, 0.5324], ["Ga", 0.5004, 0.8332, 0.5339], ["Ga", 0.5, 0.3329, 0.5339], ["Ga", 0.6671, 0.6664, 0.5338], ["Ga", 0.834, 0.998, 0.5337], ["Ga", 0.6638, 0.1675, 0.5336], ["Ga", 0.8319, 0.5, 0.5336], ["Ga", 0.0008, 0.8337, 0.5348], ["Ga", 0.0013, 0.3347, 0.5313], ["N", 0.0, 0.5, 0.5198], ["N", 0.1667, 0.8333, 0.5198], ["N", 0.0, 0.0, 0.5198], ["N", 0.1667, 0.3333, 0.5198], ["N", 0.3333, 0.6667, 0.5198], ["N", 0.3333, 0.1667, 0.5198], ["N", 0.5, 0.5, 0.5198], ["N", 0.6667, 0.8333, 0.5198], ["N", 0.5, 0.0, 0.5198], ["N", 0.6667, 0.3333, 0.5198], ["N", 0.8333, 0.6667, 0.5198], ["N", 0.8333, 0.1667, 0.5198], ["Ga", 0.0, 0.5, 0.4788], ["Ga", 0.1667, 0.8333, 0.4788], ["Ga", 0.0, 0.0, 0.4788], ["Ga", 0.1667, 0.3333, 0.4788], ["Ga", 0.3333, 0.6667, 0.4788], ["Ga", 0.3333, 0.1667, 0.4788], ["Ga", 0.5, 0.5, 0.4788], ["Ga", 0.6667, 0.8333, 0.4788], ["Ga", 0.5, 0.0, 0.4788], ["Ga", 0.6667, 0.3333, 0.4788], ["Ga", 0.8333, 0.6667, 0.4788], ["Ga", 0.8333, 0.1667, 0.4788], ["N", 0.1667, 0.6667, 0.4654], ["N", 0.3333, 1.0, 0.4654], ["N", 0.1667, 0.1667, 0.4654], ["N", 0.3333, 0.5, 0.4654], ["N", 0.5, 0.8333, 0.4654], ["N", 0.5, 0.3333, 0.4654], ["N", 0.6667, 0.6667, 0.4654], ["N", 0.8333, 1.0, 0.4654], ["N", 0.6667, 0.1667, 0.4654], ["N", 0.8333, 0.5, 0.4654], ["N", 0.0, 0.8333, 0.4654], ["N", 1.0, 0.3333, 0.4654], ["Ga", 0.1667, 0.6667, 0.4244], ["Ga", 0.3333, 1.0, 0.4244], ["Ga", 0.1667, 0.1667, 0.4244], ["Ga", 0.3333, 0.5, 0.4244], ["Ga", 0.5, 0.8333, 0.4244], ["Ga", 0.5, 0.3333, 0.4244], ["Ga", 0.6667, 0.6667, 0.4244], ["Ga", 0.8333, 1.0, 0.4244], ["Ga", 0.6667, 0.1667, 0.4244], ["Ga", 0.8333, 0.5, 0.4244], ["Ga", 0.0, 0.8333, 0.4244], ["Ga", 1.0, 0.3333, 0.4244], ["N", 0.0, 0.5, 0.411], ["N", 0.1667, 0.8333, 0.411], ["N", 0.0, 0.0, 0.411], ["N", 0.1667, 0.3333, 0.411], ["N", 0.3333, 0.6667, 0.411], ["N", 0.3333, 0.1667, 0.411], ["N", 0.5, 0.5, 0.411], ["N", 0.6667, 0.8333, 0.411], ["N", 0.5, 0.0, 0.411], ["N", 0.6667, 0.3333, 0.411], ["N", 0.8333, 0.6667, 0.411], ["N", 0.8333, 0.1667, 0.411], ["Ga", 0.0, 0.5, 0.37], ["Ga", 0.1667, 0.8333, 0.37], ["Ga", 0.0, 0.0, 0.37], ["Ga", 0.1667, 0.3333, 0.37], ["Ga", 0.3333, 0.6667, 0.37], ["Ga", 0.3333, 0.1667, 0.37], ["Ga", 0.5, 0.5, 0.37], ["Ga", 0.6667, 0.8333, 0.37], ["Ga", 0.5, 0.0, 0.37], ["Ga", 0.6667, 0.3333, 0.37], ["Ga", 0.8333, 0.6667, 0.37], ["Ga", 0.8333, 0.1667, 0.37], ["N", 0.1667, 0.6667, 0.3566], ["N", 0.3333, 1.0, 0.3566], ["N", 0.1667, 0.1667, 0.3566], ["N", 0.3333, 0.5, 0.3566], ["N", 0.5, 0.8333, 0.3566], ["N", 0.5, 0.3333, 0.3566], ["N", 0.6667, 0.6667, 0.3566], ["N", 0.8333, 1.0, 0.3566], ["N", 0.6667, 0.1667, 0.3566], ["N", 0.8333, 0.5, 0.3566], ["N", 0.0, 0.8333, 0.3566], ["N", 1.0, 0.3333, 0.3566], ["H", 0.3333, 1.0, 0.3353], ["H", 0.1667, 0.1667, 0.3353], ["H", 0.3333, 0.5, 0.3353], ["H", 0.5, 0.8333, 0.3353], ["H", 0.6667, 0.6667, 0.3353], ["H", 0.6667, 0.1667, 0.3353], ["H", 0.8333, 0.5, 0.3353], ["H", 0.0, 0.8333, 0.3353], ["H", 1.0, 0.3333, 0.3353], ["Ga", 0.006, 0.5004, 0.0002], ["Ga", 0.165, 0.8352, 0.9955], ["Ga", 0.9931, 0.9985, 0.0004], ["Ga", 0.1665, 0.3321, 0.0009], ["Ga", 0.3273, 0.6645, 0.9969], ["Ga", 0.3421, 0.1725, 0.996], ["Ga", 0.5012, 0.5058, 0.0015], ["Ga", 0.6576, 0.8344, 0.9976], ["Ga", 0.4985, 0.9981, 0.0068], ["Ga", 0.6681, 0.3339, 0.9996], ["Ga", 0.8337, 0.6682, 0.0011], ["Ga", 0.8344, 0.1664, 0.9993], ["N", 0.1693, 0.6741, 0.0126], ["N", 0.3324, 0.0026, 0.0117], ["N", 0.1687, 0.1626, 0.0122], ["N", 0.3318, 0.5035, 0.0137], ["N", 0.4925, 0.8287, 0.0137], ["N", 0.5028, 0.3365, 0.0132], ["N", 0.6684, 0.6734, 0.0131], ["N", 0.8269, 0.9985, 0.0134], ["N", 0.6675, 0.1659, 0.0133], ["N", 0.8337, 0.5004, 0.014], ["N", 0.0017, 0.8353, 0.0124], ["N", 0.9988, 0.3289, 0.0139], ["Ga", 0.1678, 0.6686, 0.0533], ["Ga", 0.3304, 0.0003, 0.0539], ["Ga", 0.1674, 0.166, 0.0534], ["Ga", 0.3328, 0.501, 0.0542], ["Ga", 0.4988, 0.8302, 0.0547], ["Ga", 0.5001, 0.3334, 0.0539], ["Ga", 0.6673, 0.6679, 0.0541], ["Ga", 0.8322, 0.9996, 0.0541], ["Ga", 0.6688, 0.1684, 0.0549], ["Ga", 0.8336, 0.5002, 0.0543], ["Ga", 0.0009, 0.8336, 0.0537], ["Ga", 0.9999, 0.3328, 0.0544], ["N", 0.0, 0.5, 0.0678], ["N", 0.1667, 0.8333, 0.0678], ["N", 0.0, 0.0, 0.0678], ["N", 0.1667, 0.3333, 0.0678], ["N", 0.3333, 0.6667, 0.0678], ["N", 0.3333, 0.1667, 0.0678], ["N", 0.5, 0.5, 0.0678], ["N", 0.6667, 0.8333, 0.0678], ["N", 0.5, 0.0, 0.0678], ["N", 0.6667, 0.3333, 0.0678], ["N", 0.8333, 0.6667, 0.0678], ["N", 0.8333, 0.1667, 0.0678], ["Ga", 0.0, 0.5, 0.1088], ["Ga", 0.1667, 0.8333, 0.1088], ["Ga", 0.0, 0.0, 0.1088], ["Ga", 0.1667, 0.3333, 0.1088], ["Ga", 0.3333, 0.6667, 0.1088], ["Ga", 0.3333, 0.1667, 0.1088], ["Ga", 0.5, 0.5, 0.1088], ["Ga", 0.6667, 0.8333, 0.1088], ["Ga", 0.5, 0.0, 0.1088], ["Ga", 0.6667, 0.3333, 0.1088], ["Ga", 0.8333, 0.6667, 0.1088], ["Ga", 0.8333, 0.1667, 0.1088], ["N", 0.1667, 0.6667, 0.1222], ["N", 0.3333, 1.0, 0.1222], ["N", 0.1667, 0.1667, 0.1222], ["N", 0.3333, 0.5, 0.1222], ["N", 0.5, 0.8333, 0.1222], ["N", 0.5, 0.3333, 0.1222], ["N", 0.6667, 0.6667, 0.1222], ["N", 0.8333, 1.0, 0.1222], ["N", 0.6667, 0.1667, 0.1222], ["N", 0.8333, 0.5, 0.1222], ["N", 0.0, 0.8333, 0.1222], ["N", 1.0, 0.3333, 0.1222], ["Ga", 0.1667, 0.6667, 0.1632], ["Ga", 0.3333, 1.0, 0.1632], ["Ga", 0.1667, 0.1667, 0.1632], ["Ga", 0.3333, 0.5, 0.1632], ["Ga", 0.5, 0.8333, 0.1632], ["Ga", 0.5, 0.3333, 0.1632], ["Ga", 0.6667, 0.6667, 0.1632], ["Ga", 0.8333, 1.0, 0.1632], ["Ga", 0.6667, 0.1667, 0.1632], ["Ga", 0.8333, 0.5, 0.1632], ["Ga", 0.0, 0.8333, 0.1632], ["Ga", 1.0, 0.3333, 0.1632], ["N", 0.0, 0.5, 0.1766], ["N", 0.1667, 0.8333, 0.1766], ["N", 0.0, 0.0, 0.1766], ["N", 0.1667, 0.3333, 0.1766], ["N", 0.3333, 0.6667, 0.1766], ["N", 0.3333, 0.1667, 0.1766], ["N", 0.5, 0.5, 0.1766], ["N", 0.6667, 0.8333, 0.1766], ["N", 0.5, 0.0, 0.1766], ["N", 0.6667, 0.3333, 0.1766], ["N", 0.8333, 0.6667, 0.1766], ["N", 0.8333, 0.1667, 0.1766], ["Ga", 0.0, 0.5, 0.2176], ["Ga", 0.1667, 0.8333, 0.2176], ["Ga", 0.0, 0.0, 0.2176], ["Ga", 0.1667, 0.3333, 0.2176], ["Ga", 0.3333, 0.6667, 0.2176], ["Ga", 0.3333, 0.1667, 0.2176], ["Ga", 0.5, 0.5, 0.2176], ["Ga", 0.6667, 0.8333, 0.2176], ["Ga", 0.5, 0.0, 0.2176], ["Ga", 0.6667, 0.3333, 0.2176], ["Ga", 0.8333, 0.6667, 0.2176], ["Ga", 0.8333, 0.1667, 0.2176], ["N", 0.1667, 0.6667, 0.231], ["N", 0.3333, 1.0, 0.231], ["N", 0.1667, 0.1667, 0.231], ["N", 0.3333, 0.5, 0.231], ["N", 0.5, 0.8333, 0.231], ["N", 0.5, 0.3333, 0.231], ["N", 0.6667, 0.6667, 0.231], ["N", 0.8333, 1.0, 0.231], ["N", 0.6667, 0.1667, 0.231], ["N", 0.8333, 0.5, 0.231], ["N", 0.0, 0.8333, 0.231], ["N", 1.0, 0.3333, 0.231], ["H", 0.3333, 1.0, 0.2523], ["H", 0.1667, 0.1667, 0.2523], ["H", 0.3333, 0.5, 0.2523], ["H", 0.5, 0.8333, 0.2523], ["H", 0.6667, 0.6667, 0.2523], ["H", 0.6667, 0.1667, 0.2523], ["H", 0.8333, 0.5, 0.2523], ["H", 0.0, 0.8333, 0.2523], ["H", 1.0, 0.3333, 0.2523], ["O", 0.8194, 0.6407, 0.7191], ["O", 0.7839, 0.9988, 0.7369], ["O", 0.3291, 0.4401, 0.7126], ["O", 0.4525, 0.4, 0.8667], ["N", 0.6139, 0.1705, 0.9118], ["Al", 0.6414, 0.5266, 0.6421], ["O", 0.5778, 0.6674, 0.731], ["O", 0.0602, 0.9576, 0.7089], ["O", 0.1718, 0.875, 0.9574], ["O", 0.1034, 0.6586, 0.9077], ["O", 0.8322, 0.6428, 0.6334], ["Al", 0.6977, 0.5834, 0.8113], ["N", 0.322, 0.1666, 0.6274], ["O", 0.0189, 0.5045, 0.8477], ["Al", 0.8607, 0.4836, 0.6415], ["O", 0.2526, 0.7333, 0.8503], ["Nd", 0.3422, 0.7969, 0.6548], ["Al", 0.2463, 0.3684, 0.7972], ["Al", 0.4679, 0.7874, 0.9365], ["O", 0.3745, 0.9835, 0.81], ["Al", 0.6229, 0.0082, 0.7243], ["O", 0.8556, 0.4211, 0.7692], ["O", 0.5995, 0.5363, 0.6797], ["O", 0.3239, 0.6741, 0.9579], ["N", 0.5302, 0.93, 0.691], ["O", 0.8136, 0.2162, 0.8563], ["O", 0.2073, 0.4523, 0.8777], ["O", 0.9558, 0.9746, 0.7906], ["Al", 0.3703, 0.8725, 0.78], ["Nd", 0.5684, 0.2124, 0.7693], ["O", 0.6975, 0.1973, 0.7294], ["O", 0.1689, 0.8296, 0.6307], ["Nd", 0.9296, 0.6464, 0.7624], ["Al", 0.6207, 0.4668, 0.8821], ["O", 0.1677, 0.1635, 0.8738], ["Nd", 0.4429, 0.235, 0.8354], ["Al", 0.8523, 0.504, 0.9555], ["O", 0.5996, 0.6588, 0.8253], ["O", 0.0012, 0.1871, 0.7063], ["Al", 0.7614, 0.281, 0.8849], ["O", 0.1502, 0.3195, 0.6225], ["O", 0.0248, 0.0286, 0.6326], ["O", 0.6886, 0.8233, 0.6276], ["Al", 0.8033, 0.983, 0.9452], ["Nd", 0.1422, 0.0766, 0.9334], ["N", 0.6335, 0.8455, 0.9585], ["O", 0.4711, 0.2616, 0.6924], ["O", 0.5841, 0.4242, 0.9176], ["Nd", 0.6719, 0.6668, 0.9321], ["Nd", 0.1326, 0.4783, 0.9267], ["Al", 0.1937, 0.5505, 0.8504], ["Al", 0.1527, 0.3559, 0.6975], ["Al", 0.5422, 0.2678, 0.9356], ["Al", 0.0691, 0.5559, 0.6929], ["O", 0.1395, 0.914, 0.9023], ["Al", 0.2845, 0.3484, 0.8809], ["O", 0.8872, 0.3415, 0.9121], ["O", 0.3393, 0.1029, 0.7577], ["O", 0.375, 0.0773, 0.8742], ["Al", 0.6895, 0.0717, 0.837], ["O", 0.619, 0.3977, 0.808], ["N", 0.5422, 0.9585, 0.86], ["Al", 0.7005, 0.6888, 0.7049], ["O", 0.0602, 0.2969, 0.7921], ["O", 0.0992, 0.9241, 0.8433], ["O", 0.7344, 0.649, 0.8834], ["Al", 0.5572, 0.5393, 0.757], ["N", 0.6941, 0.3311, 0.96], ["O", 0.7145, 0.6558, 0.7769], ["O", 0.1871, 0.3333, 0.9631], ["Al", 0.402, 0.8655, 0.8337], ["Al", 0.4807, 0.0163, 0.8913], ["Al", 0.1865, 0.197, 0.6396], ["O", 0.6831, 0.1534, 0.8055], ["O", 0.8188, 0.143, 0.9589], ["Al", 0.9247, 0.0032, 0.7121], ["O", 0.8727, 0.628, 0.8181], ["Nd", 0.7085, 0.9806, 0.6563], ["N", 0.4527, 0.7939, 0.8018], ["O", 0.2365, 0.283, 0.6725], ["N", 0.0016, 0.4936, 0.9621], ["Nd", 0.011, 0.8367, 0.662], ["O", 0.7082, 0.3872, 0.8661], ["N", 0.9877, 0.4613, 0.6239], ["O", 0.9542, 0.9909, 0.9619], ["O", 0.9004, 0.4994, 0.6779], ["O", 0.2787, 0.3308, 0.9168], ["N", 0.6724, 0.3732, 0.6326], ["Nd", 0.4898, 0.162, 0.6508], ["Nd", 0.7014, 0.3962, 0.708], ["Nd", 0.9372, 0.2787, 0.7501], ["O", 0.2964, 0.6227, 0.6241], ["Nd", 0.7262, 0.8795, 0.7841], ["O", 0.4943, 0.9521, 0.7519], ["Al", 0.3517, 0.3655, 0.9497], ["O", 0.8012, 0.8593, 0.6891], ["N", 0.1901, 0.797, 0.7629], ["Al", 0.2014, 0.8186, 0.9246], ["Nd", 0.8361, 0.3903, 0.8196], ["O", 0.8114, 0.9346, 0.9106], ["N", 0.5274, 0.9889, 0.6298], ["Nd", 0.6646, 0.8165, 0.8714], ["O", 0.2779, 0.5041, 0.8241], ["Al", 0.1964, 0.0196, 0.872], ["Al", 0.1454, 0.4674, 0.6352], ["Nd", 0.0137, 0.6959, 0.8637], ["Nd", 0.2638, 0.9457, 0.7234], ["N", 0.097, 0.4702, 0.7238], ["Al", 0.764, 0.2385, 0.9383], ["O", 0.5015, 0.5121, 0.6249], ["O", 0.1575, 0.7431, 0.689], ["Nd", 0.0185, 0.1283, 0.8304], ["O", 0.4928, 0.5159, 0.963], ["N", 0.3972, 0.5105, 0.7761], ["O", 0.5091, 0.7119, 0.9082], ["O", 0.1543, 0.4828, 0.6717], ["N", 0.2532, 0.2175, 0.8122], ["O", 0.7727, 0.9723, 0.8305], ["Al", 0.4388, 0.6258, 0.8082], ["O", 0.389, 0.885, 0.9189], ["Al", 0.4068, 0.3773, 0.6888], ["Nd", 0.3357, 0.6187, 0.7392], ["Nd", 0.1713, 0.9898, 0.7925], ["O", 0.5856, 0.4062, 0.7459], ["O", 0.8286, 0.6451, 0.9619], ["N", 0.3707, 0.2069, 0.9559]]}, "definitions": "The barrier for holes is the channel's valence edge less the insulator's, and that for electrons is the insulator's conduction edge less the channel's. By our own rule, the glass's valence edge passes over one filled level for every 20 anions, which in oxides usually puts it 0.2 to 0.7 eV under the highest, and with nitrogen can put it further. Its conduction edge passes over up to as many empty levels that are spread over fewer than ten atoms.", "run_times": ["r²SCAN and HSE06 on the channel's crystal in our DFT code (4 atoms): 11 s on 16 vCPUs (Intel Xeon).", "melt, quench and vibrations of the glass with PET-MAD, 6 runs (111 atoms): 2,066 to 3,667 s each on 4 vCPUs (AMD EPYC).", "r²SCAN relaxation of the glass in our DFT code, 6 runs (111 atoms): 195 to 579 s each on 16 vCPUs (AMD EPYC, Intel Xeon).", "levels of the glass in our DFT code, once with HSE06 and twice with dielectric-dependent PBE0, 6 runs (111 atoms): 138 to 622 s each on 16 vCPUs (AMD EPYC, Intel Xeon).", "melt and quench of the insulator on the channel with PET-MAD, 10 runs (294 atoms): 1,301 to 6,378 s each on 16 vCPUs (AMD EPYC).", "r²SCAN relaxation of the stack in our DFT code, 10 runs (384 atoms): 486 to 2,043 s each on 16 vCPUs (AMD EPYC, Intel Xeon)."]}